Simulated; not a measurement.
{"formula": "Mg14ZnBi", "space_group": "Amm2", "property": "relaxed structure and formation energy", "method": {"name": "r²SCAN", "program": "dft", "known_error": "On alloys and other crystals with few anions or none in our tests, it missed measured formation enthalpies by 0.05 eV per atom and volumes by 1.5% on average. Its competing phases and elements may have used any of our builds. Put on one zero, their energies agreed within 0.13 meV per atom in nine of ten, but about one magnetic run in fifty ended in another state."}, "notes": ["A learned potential took the relaxation's first steps, and DFT finished it. No distortion of lower symmetry was looked for, except any that an order of spins or orbitals brings, so the crystal may be unstable against one.", "The values with spin–orbit coupling rest on a further run, with no atom moved. All the others leave it out.", "The hull is built from a list of measured and predicted phases of these elements, in the same method. Most of those were relaxed by a learned potential and then loosely by DFT, which in a few left the potential's cell as it was.", "Without spin–orbit coupling, which lowers free atoms of Tl, Pb, Bi and Po, the cohesive energy is too high.", "The states at the Fermi level are averaged over about 0.1 eV.", "A label such as Mg1 counts that element's sites, in the structure's order.", "The formation energy is relative to hcp Mg, hcp Zn and rhombohedral Bi.", "The relaxed crystal is itself among the listed phases, one from the Materials Project."], "values": {"formation_energy_eV_per_atom": -0.002, "energy_above_hull_meV_per_atom": 64, "cohesive_energy_eV_per_atom": 1.73, "band_gap_eV": 0.0, "states_at_fermi_level_per_eV_per_atom": 0.37, "unenhanced_sommerfeld_coefficient_mJ_per_K2_per_mol_of_atoms": 0.88, "density_g_per_cm3": 2.84, "volume_Å3_per_atom": 22.46, "magnetic_order": "none", "formation_energy_with_spin_orbit_eV_per_atom": 0.003, "band_gap_with_spin_orbit_eV": 0.0, "states_at_fermi_level_with_spin_orbit_per_eV_per_atom": 0.37, "dimensions_of_bonding": 3, "is_polar": true, "nearest_neighbours_Å": {"Mg–Zn": 3.07, "Mg–Mg": 3.11, "Mg–Bi": 3.14}, "neighbours": {"Mg1, Mg2 and Mg5": "12 Mg at 3.11 to 3.24 Å [anticuboctahedron]", "Mg3": "11 Mg at 3.11 to 3.23 Å and 1 Bi at 3.20 Å [anticuboctahedron]", "Mg4": "1 Zn at 3.07 Å and 11 Mg at 3.11 to 3.23 Å [anticuboctahedron]", "Mg6": "2 Zn at 3.10 and 3.24 Å, 8 Mg at 3.11 to 3.24 Å and 2 Bi at 3.14 and 3.19 Å [anticuboctahedron]", "Mg7": "1 Zn at 3.10 Å, 10 Mg at 3.12 to 3.33 Å and 1 Bi at 3.14 Å [anticuboctahedron]", "Zn": "10 Mg (2 at 3.07, 6 at 3.10 and 2 at 3.24 Å) and 2 Bi at 3.23 Å [anticuboctahedron]", "Bi": "10 Mg (6 at 3.14, 2 at 3.19 and 2 at 3.20 Å) and 2 Zn at 3.23 Å [anticuboctahedron]"}, "lowest_mixture_of_other_formulas": [{"formula": "Mg", "share_of_atoms": 0.75}, {"formula": "Mg3Bi2", "space_group": "Ia-3", "share_of_atoms": 0.156, "formation_energy_eV_per_atom": -0.324, "structure_is_from": "the Materials Project"}, {"formula": "MgZn2", "space_group": "P6_3/mmc", "share_of_atoms": 0.094, "formation_energy_eV_per_atom": -0.165, "structure_is_from": "the Materials Project"}], "energy_above_that_mixture_meV_per_atom": 64}, "structure": {"cell": {"a": 10.222, "b": 6.451, "c": 10.899}, "sites": [["Mg", "2a", 0, 0, 0], ["Mg", "2a", 0, 0, 0.4987], ["Mg", "4c", 0.2452, 0, 0.6713], ["Mg", "4c", 0.2545, 0, 0.1686], ["Mg", "4d", 0, 0.2485, 0.2511], ["Mg", "4e", 0.5, 0.2486, 0.749], ["Mg", "8f", 0.2547, 0.2418, 0.92], ["Zn", "2b", 0.5, 0, 0.0069], ["Bi", "2b", 0.5, 0, 0.501]], "relaxed_in": "r²SCAN", "before_relaxation": {"source": "a calculated one from the Alexandria database", "space_group": "Amm2", "cell": {"a": 10.223, "b": 6.486, "c": 11.051}, "sites": [["Mg", "2a", 0, 0, 0], ["Mg", "2a", 0, 0, 0.4986], ["Mg", "4c", 0.2465, 0, 0.6703], ["Mg", "4c", 0.2571, 0, 0.1662], ["Mg", "4d", 0, 0.2475, 0.2505], ["Mg", "4e", 0.5, 0.2477, 0.7488], ["Mg", "8f", 0.2546, 0.2417, 0.9175], ["Zn", "2b", 0.5, 0, 0.0024], ["Bi", "2b", 0.5, 0, 0.5001]]}}, "notes_on_the_results": {"notes": ["Another structure of this formula, one from the Materials Project in space group P-6m2, lies 9 meV per atom below the crystal. That structure has a formation energy of −0.011 eV per atom and 22.4 Å³ per atom, and is listed with 16 atoms in its primitive cell. On its own mesh of k-points, that structure's gap is zero in r²SCAN.", "No moments survive from a start with parallel spins."]}, "run_times": {"relaxation_and_ground_state": ["The learned potential PET-MAD, first guess at the structure, which DFT may not use (16 atoms): 14 s on 4 vCPUs (AMD EPYC).", "r²SCAN single point, 2 runs (16 atoms): 18 s (108 k-points, light settings) and 23 s (32 k-points, spin-polarised) on 4 vCPUs (AMD EPYC).", "r²SCAN single point (16 atoms, 108 k-points, spin-polarised, light settings): 19 s on 16 vCPUs (AMD EPYC).", "r²SCAN relaxation, 3 runs (16 atoms, 4 steps): from 18 s (108 k-points) to 33 s (576 k-points) on 16 vCPUs, summing to 71 s.", "r²SCAN single point with band energies (16 atoms, 120 k-points, bands at 126 k-points): 26 s on 16 vCPUs (AMD EPYC).", "r²SCAN single point with density of states (16 atoms, 75 k-points, 600-point k-mesh for the density of states): 13 s on 16 vCPUs (AMD EPYC).", "r²SCAN+SOC single point with density of states (16 atoms, 75 k-points, 600-point k-mesh for the density of states): 72 s on 16 vCPUs (AMD EPYC).", "Together these used 57 vCPU-minutes."]}}